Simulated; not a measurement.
{"material": "amorphous P₀.₉Er₀.₁O₂.₄ on Si", "family": "amorphous insulators on silicon, germanium and other cubic channels", "design": {"channel": "Si", "host": "P", "guest": "Er", "share": 0.1, "nitrogen": 0}, "what": "one cell of amorphous P₀.₉Er₀.₁O₂.₄", "formula": "Er3O77P29", "method": "Quenched from the melt with the learned potential PET-MAD, which also gave the vibrations, and relaxed with its cell in r²SCAN (our DFT code). The gap with vibrations is from one snapshot, so its difference from the gap at rest is noisy. A gap is at Γ. It passes over one filled level for every 20 anions, and up to as many empty ones that are spread over fewer than ten atoms. The optical permittivity is from r²SCAN in VASP.", "check_against_measurements": {"summary": "This method failed its check, against internal photoemission from one group on 12 channels and photoemission from seven groups on silicon. Between channels, a change in the insulator's conduction edge over the channel's valence edge was 0.68 eV off (root mean square), where 0.5 was allowed and predicting no change gives 0.70. A change of insulator was 0.69 eV off for electrons, against 0.64, and 0.87 for holes, against 0.92. Without silica, both were about twice as far off as predicting no change. Against internal photoemission, the conduction edges of insulators other than silica lay 0.5 eV too low on silicon, on average, and 0.5 eV too high on germanium. Barriers for holes were 0.7 eV too high on average, and Al₂O₃'s and HfO₂'s on silicon 0.9 to 2.3 eV too high. Nine of the alloy channels weren't compared, SiGe among them. The channel's gap, which the barrier for electrons subtracts, is unchecked, as are the density, the permittivity and the bonds.", "properties": {}}, "known_limit": "Where our DFT code holds a lanthanide's 4f shell in the core, it uses pslibrary's PAW files with an added f projector. That projector was set by agreement with VASP, so a repeat in VASP isn't wholly independent.", "caveats": ["The learned potential treated Er as Y. DFT has Er with its 4f shell in the core, so the edges leave out any 4f levels.", "By our own rule, a cell is partly crystallised if its cations' strongest Bragg peak is over half a perfect crystal's. Glassy ones have 0.15 to 0.4 of it, and some lie between.", "The hybrid's gaps of these glasses can miss those of real films by about 2 eV either way. Silica's is 9.9 eV against a measured 8.9 (Afanas'ev and Stesmans, 2000)."], "quench_ps": 14.1, "partly_crystallised": false, "density_g_cm3": 2.038, "optical_permittivity_zz": 1.868, "gap_ev": {"r2scan": 5.464, "hse06": 6.552, "dielectric_dependent_pbe0": 10.349, "dielectric_dependent_pbe0_with_vibrations": 9.626}, "cations": {"Er": {"anions_around": 5.667, "median_bond_angstrom": 2.19}, "P": {"anions_around": 4.034, "median_bond_angstrom": 1.567}}, "largest_force_left_ev_angstrom": 0.075, "structure_from_learned_potential": {"lattice_angstrom": [[13.158, 0.0, 0.0], [0.0, 13.158, 0.0], [0.0, 0.0, 13.158]], "sites_fractional": [["O", 0.5293, 0.3852, 0.9595], ["O", 0.2549, 0.5833, 0.9557], ["O", 0.859, 0.0465, 0.0312], ["O", 0.9165, 0.5491, 0.5458], ["O", 0.2522, 0.1421, 0.8716], ["O", 0.2015, 0.985, 0.0816], ["O", 0.711, 0.4508, 0.8218], ["O", 0.1968, 0.6736, 0.4036], ["P", 0.2098, 0.0611, 0.7875], ["O", 0.8448, 0.3257, 0.8542], ["P", 0.4105, 0.131, 0.2487], ["O", 0.3917, 0.2441, 0.2312], ["O", 0.4706, 0.3096, 0.7348], ["P", 0.94, 0.2519, 0.8718], ["P", 0.1963, 0.396, 0.7363], ["O", 0.6276, 0.263, 0.8465], ["P", 0.5581, 0.6282, 0.6761], ["O", 0.5143, 0.6155, 0.5644], ["O", 0.0732, 0.9713, 0.6433], ["O", 0.0363, 0.6404, 0.7174], ["P", 0.8699, 0.942, 0.1001], ["P", 0.7471, 0.0402, 0.2567], ["P", 0.3862, 0.0945, 0.4773], ["O", 0.7905, 0.8695, 0.0741], ["O", 0.1681, 0.284, 0.7208], ["O", 0.3452, 0.6232, 0.5261], ["P", 0.8651, 0.0335, 0.9108], ["O", 0.0545, 0.1913, 0.5918], ["O", 0.4042, 0.976, 0.4995], ["O", 0.5366, 0.7568, 0.8893], ["Er", 0.6058, 0.0818, 0.8829], ["O", 0.9807, 0.9151, 0.0994], ["O", 0.7608, 0.0108, 0.87], ["O", 0.321, 0.068, 0.2103], ["O", 0.5499, 0.4931, 0.4403], ["O", 0.2668, 0.4259, 0.645], ["P", 0.6064, 0.0461, 0.1458], ["O", 0.9843, 0.2605, 0.7607], ["O", 0.0975, 0.4591, 0.7139], ["Er", 0.3668, 0.4398, 0.9594], ["O", 0.3615, 0.2702, 0.9504], ["O", 0.1428, 0.7972, 0.6796], ["O", 0.2839, 0.8933, 0.3639], ["P", 0.1423, 0.6844, 0.6904], ["P", 0.2845, 0.4061, 0.527], ["P", 0.0185, 0.5321, 0.7756], ["Er", 0.0968, 0.9072, 0.9737], ["O", 0.4337, 0.1064, 0.3598], ["O", 0.1911, 0.1797, 0.1155], ["O", 0.8427, 0.4951, 0.9586], ["P", 0.4612, 0.6797, 0.8659], ["O", 0.2321, 0.9047, 0.5536], ["P", 0.6785, 0.4456, 0.7082], ["P", 0.1086, 0.8872, 0.5812], ["O", 0.5807, 0.5461, 0.2472], ["O", 0.5892, 0.006, 0.0433], ["O", 0.4572, 0.5757, 0.9125], ["O", 0.4509, 0.4079, 0.3011], ["O", 0.0599, 0.8303, 0.5002], ["O", 0.2145, 0.6476, 0.7763], ["O", 0.1739, 0.6262, 0.5939], ["O", 0.4251, 0.5829, 0.371], ["P", 0.5691, 0.2589, 0.7351], ["P", 0.4451, 0.5545, 0.4881], ["O", 0.3461, 0.0963, 0.03], ["O", 0.4431, 0.1102, 0.8735], ["O", 0.5922, 0.1497, 0.7138], ["O", 0.9541, 0.9668, 0.8884], ["O", 0.2741, 0.0599, 0.6977], ["O", 0.7543, 0.494, 0.6378], ["O", 0.0404, 0.5373, 0.883], ["P", 0.0733, 0.2068, 0.6981], ["O", 0.2201, 0.4928, 0.4732], ["O", 0.4282, 0.1731, 0.5405], ["O", 0.8872, 0.3577, 0.6044], ["O", 0.3819, 0.4036, 0.1248], ["O", 0.4614, 0.6524, 0.7404], ["O", 0.5784, 0.5085, 0.7045], ["O", 0.6465, 0.6923, 0.6819], ["O", 0.5085, 0.0987, 0.1898], ["P", 0.8806, 0.4679, 0.6111], ["O", 0.1677, 0.7566, 0.931], ["O", 0.2662, 0.3062, 0.4869], ["P", 0.2883, 0.9463, 0.46], ["O", 0.7537, 0.0764, 0.3597], ["P", 0.5153, 0.5075, 0.3261], ["O", 0.5579, 0.3204, 0.1667], ["O", 0.6532, 0.3353, 0.6773], ["O", 0.5981, 0.2008, 0.0094], ["O", 0.3482, 0.73, 0.8739], ["O", 0.3989, 0.4474, 0.5226], ["P", 0.606, 0.3038, 0.9608], ["P", 0.4545, 0.3493, 0.1933], ["P", 0.2419, 0.6779, 0.8964], ["P", 0.787, 0.4139, 0.9121], ["O", 0.0058, 0.2731, 0.957], ["P", 0.2322, 0.6135, 0.4871], ["O", 0.9151, 0.4983, 0.735], ["O", 0.8832, 0.1466, 0.87], ["O", 0.2691, 0.0717, 0.4553], ["O", 0.1826, 0.9689, 0.8495], ["O", 0.1014, 0.1197, 0.7734], ["O", 0.8463, 0.9935, 0.2124], ["P", 0.2488, 0.0863, 0.1041], ["O", 0.2502, 0.4178, 0.831], ["O", 0.714, 0.3529, 0.9861], ["P", 0.3554, 0.1603, 0.9269], ["O", 0.701, 0.1182, 0.1693], ["O", 0.6474, 0.9675, 0.229]]}, "structure_after_r2scan": {"lattice_angstrom": [[13.401, 1.331, 0.651], [1.331, 12.535, 0.547], [0.651, 0.547, 12.952]], "sites_fractional": [["O", 0.5001, 0.3759, 0.9765], ["O", 0.2474, 0.5615, 0.9913], ["O", 0.867, 0.0381, 0.0567], ["O", 0.9387, 0.5964, 0.5173], ["O", 0.3245, 0.1104, 0.8095], ["O", 0.19, 0.0659, 0.0818], ["O", 0.7272, 0.4871, 0.789], ["O", 0.1519, 0.7419, 0.4671], ["P", 0.2601, 0.0201, 0.7868], ["O", 0.864, 0.3518, 0.8584], ["P", 0.4054, 0.1111, 0.2485], ["O", 0.4024, 0.2243, 0.28], ["O", 0.5611, 0.2905, 0.6229], ["P", 0.9477, 0.2458, 0.8754], ["P", 0.1867, 0.3932, 0.7507], ["O", 0.5873, 0.3388, 0.8024], ["P", 0.5408, 0.6419, 0.6359], ["O", 0.5099, 0.6343, 0.5215], ["O", 0.9891, 0.0335, 0.6963], ["O", 0.0235, 0.6819, 0.736], ["P", 0.9012, 0.9288, 0.1356], ["P", 0.7312, 0.0193, 0.2803], ["P", 0.36, 0.9756, 0.4539], ["O", 0.8572, 0.84, 0.109], ["O", 0.1606, 0.2901, 0.7161], ["O", 0.3362, 0.6684, 0.5159], ["P", 0.8987, 0.0321, 0.9358], ["O", 0.1021, 0.1816, 0.5891], ["O", 0.2768, 0.9138, 0.4231], ["O", 0.5285, 0.5891, 0.8684], ["Er", 0.6626, 0.0502, 0.8734], ["O", 0.0127, 0.9211, 0.1434], ["O", 0.8239, 0.985, 0.8864], ["O", 0.3178, 0.1037, 0.1852], ["O", 0.5361, 0.4923, 0.4104], ["O", 0.2788, 0.4162, 0.6728], ["P", 0.6214, 0.023, 0.1504], ["O", 0.9925, 0.2348, 0.7589], ["O", 0.0992, 0.4893, 0.7187], ["Er", 0.3326, 0.3884, 0.9694], ["O", 0.4073, 0.2375, 0.8862], ["O", 0.1012, 0.8478, 0.7322], ["O", 0.1137, 0.0635, 0.3897], ["P", 0.1219, 0.7262, 0.7401], ["P", 0.2971, 0.4336, 0.5498], ["P", 0.0003, 0.5631, 0.7776], ["Er", 0.1336, 0.9356, 0.0201], ["O", 0.4049, 0.03, 0.3418], ["O", 0.2497, 0.2506, 0.0476], ["O", 0.7834, 0.5174, 0.9638], ["P", 0.4317, 0.59, 0.8275], ["O", 0.1392, 0.9551, 0.5695], ["P", 0.7156, 0.4649, 0.676], ["P", 0.0312, 0.9392, 0.6371], ["O", 0.541, 0.5407, 0.2059], ["O", 0.6347, 0.9898, 0.044], ["O", 0.3827, 0.4938, 0.8296], ["O", 0.433, 0.4083, 0.3003], ["O", 0.9799, 0.8709, 0.5859], ["O", 0.1647, 0.6764, 0.8427], ["O", 0.2019, 0.6752, 0.6541], ["O", 0.3962, 0.5982, 0.3569], ["P", 0.6327, 0.2721, 0.7015], ["P", 0.4352, 0.5754, 0.4719], ["O", 0.3646, 0.0747, 0.998], ["O", 0.5047, 0.045, 0.8585], ["O", 0.6856, 0.1612, 0.7405], ["O", 0.0096, 0.9828, 0.9221], ["O", 0.3025, 0.9638, 0.6949], ["O", 0.7884, 0.5159, 0.6013], ["O", 0.9927, 0.5433, 0.8889], ["P", 0.0998, 0.1961, 0.698], ["O", 0.2167, 0.5411, 0.5211], ["O", 0.4469, 0.9202, 0.5062], ["O", 0.9645, 0.395, 0.6033], ["O", 0.3592, 0.3746, 0.1393], ["O", 0.4389, 0.6357, 0.7035], ["O", 0.6053, 0.5179, 0.6527], ["O", 0.5979, 0.7245, 0.6452], ["O", 0.5038, 0.0685, 0.1773], ["P", 0.9182, 0.5101, 0.5927], ["O", 0.1963, 0.7664, 0.9975], ["O", 0.2951, 0.3425, 0.4916], ["P", 0.1797, 0.01, 0.4673], ["O", 0.7068, 0.0526, 0.3843], ["P", 0.4887, 0.5077, 0.3021], ["O", 0.5487, 0.2876, 0.171], ["O", 0.7264, 0.3421, 0.666], ["O", 0.6253, 0.1959, 0.9502], ["O", 0.3422, 0.688, 0.8731], ["O", 0.4012, 0.4763, 0.5427], ["P", 0.5938, 0.3161, 0.924], ["P", 0.4436, 0.3309, 0.2062], ["P", 0.2397, 0.6705, 0.9366], ["P", 0.7669, 0.4373, 0.8994], ["O", 0.0205, 0.2424, 0.9507], ["P", 0.2204, 0.6662, 0.5289], ["O", 0.9124, 0.5551, 0.7149], ["O", 0.8775, 0.158, 0.8957], ["O", 0.2718, 0.0703, 0.495], ["O", 0.2403, 0.9596, 0.8893], ["O", 0.1522, 0.1034, 0.7741], ["O", 0.8449, 0.9789, 0.2442], ["P", 0.27, 0.1323, 0.0714], ["O", 0.2117, 0.3883, 0.858], ["O", 0.6899, 0.3645, 0.9457], ["P", 0.4056, 0.1204, 0.8841], ["O", 0.6856, 0.1042, 0.183], ["O", 0.6613, 0.937, 0.2413]]}, "run_times": ["r²SCAN and HSE06 on the channel's crystal in our DFT code (8 atoms): 26 s on 16 vCPUs (Intel Xeon).", "melt, quench and vibrations of the glass with PET-MAD, 6 runs (109 atoms): 1,212 to 2,873 s each on 4 vCPUs (AMD EPYC, Intel Xeon).", "r²SCAN relaxation of the glass in our DFT code, 6 runs (109 atoms): 379 to 1,622 s each on 16 vCPUs (AMD EPYC, Intel Xeon).", "levels of the glass in our DFT code, once with HSE06 and twice with dielectric-dependent PBE0, 6 runs (109 atoms): 255 to 710 s each on 16 vCPUs (AMD EPYC, Intel Xeon).", "melt and quench of the insulator on the channel with PET-MAD, 10 runs (226 atoms): 521 to 1,642 s each on 16 vCPUs (AMD EPYC, Intel Xeon).", "r²SCAN relaxation of the stack in our DFT code, 10 runs (226 atoms): 182 to 463 s each on 16 vCPUs (AMD EPYC, Intel Xeon)."]}